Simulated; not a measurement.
{"material": "amorphous Si₆₂Ge₂₉Ca₉ oxide", "family": "silicate glasses and oxynitrides", "design": {"base": "Si", "second": "Ca", "second_percent": 9, "third": "Ge", "third_percent": 29, "fourth": null, "fourth_percent": 0, "nitrogen": 0}, "nominal_atomic_percent": {"Ca": 3.09, "Ge": 9.97, "O": 65.64, "Si": 21.31}, "method": "The learned potential PET-MAD-S 1.6 cooled 6 melts of about 100 atoms (starting temperature 3900 to 4300 K) at 86 to 95 K/ps, with its pressure corrected to DFT's, to 45% of their starting temperature, and then to 300 K in a few ps. r²SCAN+rVV10 then relaxed each glass's atoms and volume at 0 K. Springs kept the hot anions from pairing. So fast a quench leaves more disorder than a real glass has, and the composition may really crystallise or unmix. VASP then calculated the cells in r²SCAN+rVV10 at one k-point, without spin. A cell counts as relaxed if no force is over 0.15 eV/Å. A learned potential proposes how the ions follow a strain or a field, and directions in which it slides are pinned. That can leave one cell's modulus a fifth too high. The moduli are Voigt's averages, an upper bound. Neighbours are counted within 1.32 times the cation's usual distance to its three nearest anions, and their means are over the cations. The mean bond length averages each kind of bond's median. The formation energy is from the elements' crystals and molecules, whose runs had their own cutoff and k-meshes, with no correction. The electrons' responses are plain r²SCAN's. The spectrum is of independent electrons on a finer mesh, with the empty bands raised by HSE06's shift. Tauc's line is fitted where α is 30,000 to 200,000 per cm, and no gap is given where it ends well below the cells' lowest transitions. The index is at 633 nm, from ε∞ in a finite field, with that spectrum's dispersion.", "check_against_measurements": {"summary": "Against measurements on dense films and bulk glasses of oxides and oxynitrides, this method's mean error, and its root-mean-square error in a change, were: density 1% low and 5% (45 cases); Young's modulus 18% low and 21% (29 cases); index 1% high and 3% (34 cases); dielectric constant κ 3% low and 37% (76 cases); Tauc gap 13% low and 23% (31 cases, and 1 with no value). Over amorphous materials of all sorts, they were 1% high and 2% for 50 bond lengths, and 1% high and 13% for 53 coordination numbers. No formation energy or thermal conductivity was compared.", "properties": {"density": {"bar": "met", "least_change_taken_as_resolved": "12%"}, "Young's modulus": {"bar": "missed, with an error in a change of 21% (23% among films), against a bar of 11% and 64% for predicting no change", "least_change_taken_as_resolved": "26%"}, "refractive index": {"bar": "missed, with an error in a change of 4.1% among films, against a bar of 3.5% and 19% for predicting no change", "least_change_taken_as_resolved": "7%"}, "dielectric constant κ": {"bar": "missed, with an error in a change of 37% (45% among films), against a bar of 15% and 90% for predicting no change", "least_change_taken_as_resolved": "57%"}, "Tauc gap": {"bar": "missed, with an error in a change of 23%, against a bar of 9% and 39% for predicting no change", "least_change_taken_as_resolved": "26%"}, "mean bond length": {"bar": "missed, with an error in a change of 2.7% among films, against a bar of 2% and 22% for predicting no change", "least_change_taken_as_resolved": "4%"}, "mean coordination number": {"bar": "missed, with an error in a change of 13% (15% among films), against a bar of 10% and 69% for predicting no change", "least_change_taken_as_resolved": "17%"}}}, "density_g_per_cm3": {"mean": 2.798, "standard_error": 0.048, "cells": 6}, "youngs_modulus_gpa": {"mean": 59.225, "standard_error": 0.731, "cells": 6}, "refractive_index": {"mean": 1.532, "standard_error": 0.006, "cells": 4}, "static_dielectric_constant": {"mean": 4.91, "standard_error": 0.077, "cells": 4}, "tauc_gap_ev": {"mean": 5.842, "standard_error": 0.153, "cells": 4}, "mean_coordination": {"mean": 4.195, "standard_error": 0.041, "cells": 6}, "mean_bond_length_angstrom": {"mean": 1.756, "standard_error": 0.007, "cells": 6}, "formation_energy_ev_per_atom": {"mean": -2.628, "standard_error": 0.006, "cells": 6}, "reuss_lower_bound_on_youngs_modulus_gpa": 52.532, "neighbours": {"Ca": {"O": {"number": 5.778, "median_distance_angstrom": 2.416}}, "Ge": {"O": {"number": 4.117, "median_distance_angstrom": 1.751}}, "O": {"Ca": {"number": 0.265, "median_distance_angstrom": 2.416}, "Ge": {"number": 0.63, "median_distance_angstrom": 1.751}, "Si": {"number": 1.298, "median_distance_angstrom": 1.623}}, "Si": {"O": {"number": 4.008, "median_distance_angstrom": 1.623}}}, "spectrum": {"note": "Near and below the gap it includes the defect states that so fast a quench leaves.", "photon_energy_ev": [4.8, 5.3, 5.8, 6.3, 6.8, 7.3, 7.8, 8.3, 8.8], "epsilon_2": [0.003, 0.018, 0.031, 0.08, 0.184, 0.368, 0.584, 0.821, 0.93]}, "notes_on_the_results": {"remarks": ["HSE06's highest filled and lowest empty levels at Γ, which may be a defect's, lie 4.83, 5.10, 4.73, 4.11 eV apart in the cells. It puts the six levels on each side of the gap 1.28 eV further apart, on average, than r²SCAN does.", "Tauc's line is fitted to the cells' mean r²SCAN spectrum of independent electrons, raised by that much, where α is 30,000 to 200,000 cm⁻¹. α first reaches 10,000 cm⁻¹ at 6.10 eV and 100,000 cm⁻¹ at 7.50 eV.", "The cells' own indices are 1.523, 1.525, 1.528, 1.551, and those cells' mean density is 2.730 g/cm³."]}, "run_times": ["melt and quench on the learned potential PET-MAD-S 1.6 (with VASP's single points, to correct its pressure), 6 runs (99 to 102 atoms): 7,404 to 17,343 s each on 4 vCPUs (AMD EPYC).", "r²SCAN+rVV10 relaxation in VASP, 6 runs (99 to 102 atoms): 667 to 1,685 s each on 16 vCPUs (AMD EPYC, Intel Xeon).", "r²SCAN response to a field in VASP, 4 runs (99 to 102 atoms): 1,419 to 3,426 s each on 16 vCPUs (AMD EPYC, Intel Xeon).", "r²SCAN+rVV10 force constants in VASP, 4 runs (99 to 102 atoms): 1,470 to 1,972 s each on 16 vCPUs (AMD EPYC).", "r²SCAN+rVV10 elastic constants in VASP, 6 runs (99 to 102 atoms): 1,557 to 3,550 s each on 16 vCPUs (AMD EPYC, Intel Xeon).", "HSE06 levels in VASP, 4 runs (99 to 102 atoms): 158 to 360 s each on 16 vCPUs (AMD EPYC).", "r²SCAN optical spectrum in VASP, 4 runs (99 to 102 atoms): 928 to 1,260 s each on 16 vCPUs (AMD EPYC).", "r²SCAN response to a field in VASP (again, by damped steps, as the Born charges had missed their sum rule) (99 atoms): 3,709 s on 16 vCPUs (AMD EPYC)."]}